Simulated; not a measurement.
{"formula": "Cs3TcF7", "space_group": "P4/mbm", "property": "magnetic ground state among collinear orders", "method": {"name": "r²SCAN", "program": "dft", "known_error": "On insulators without a U in our tests, it told rightly whether a magnet has a net moment or is an antiferromagnet in 124 of 135, missed measured ordered moments by 0.4 μB on average, and gave an order to 9 of 22 that really have none. Its competing phases and elements may have used any of our builds. Put on one zero, their energies agreed within 0.13 meV per atom in nine of ten, but about one magnetic run in fifty ended in another state."}, "notes": ["The moments are spins alone, and a site's is that within a sphere whose radius is about 0.4 of its atom's shortest bond. That holds only a third to three quarters of a 4d or 5d ion's spin.", "A label such as F2 counts that element's sites, in the structure's order."], "caution": "Some of these results are doubtful; see the notes after them.", "values": {"magnetic_order": "ferromagnetic", "kind_of_order_is_decided_in_this_method": false, "net_moment_μB_per_formula_unit": 3.0, "magnetisation_T": 0.15, "site_moments_μB": {"Tc": 1.72, "F2": 0.07, "F3": 0.07}, "list_of_orders": [{"order": "spins opposed in none of the Tc–Tc pairs at 5.99 Å and all at 6.36 Å", "energy_meV_per_magnetic_atom": -0.1}, {"order": "spins opposed in half of the Tc–Tc pairs at 5.99 Å and all at 6.36 Å", "energy_meV_per_magnetic_atom": 0.0}, {"order": "parallel spins", "energy_meV_per_magnetic_atom": 0}, {"order": "spins opposed in all of the Tc–Tc pairs at 5.99 Å and all at 6.36 Å", "energy_meV_per_magnetic_atom": 0.1}]}, "structure": {"cell": {"a": 8.466, "c": 6.357}, "sites": [["Cs", "2a", 0, 0, 0], ["Cs", "4h", 0.1901, 0.6901, 0.5], ["Tc", "2d", 0, 0.5, 0], ["F", "2b", 0, 0, 0.5], ["F", "4g", 0.1621, 0.6621, 0], ["F", "8k", 0.3873, 0.8873, 0.2196]], "relaxed_in": "r²SCAN", "starting_structure": "a calculated one from the Alexandria database"}, "ground_state": {"method": "r²SCAN", "program": "dft", "energy_above_hull_meV_per_atom": 0}, "notes_on_the_results": {"notes": ["By their coarse meshes of k-points, the list's energies can be several meV off.", "The lowest orders that were compared lie within 1 meV per magnetic atom of each other, so in this method the crystal would order only below about 10 K, if at all, unless other pairs of spins couple more strongly.", "The magnetic order is undecided, since the lowest states are too close to rank with confidence. One of them has opposed spins and no net moment, and the values are for another.", "No state is clearly lower than this one, of those found from seven collinear starts. The list's distances and energies, per Tc, are from rougher runs with fewer k-points, on the structure relaxed from parallel spins. With the full k-points, and relaxed only where that promised a gain, the best other state lies 0.1 meV per Tc lower. That is so slight that parallel spins are shown by convention. The gap depends on the order: in r²SCAN and on the same k-points, another state, with opposed spins and no net moment, has a gap that is 0.07 eV wider. The list leaves out further states, from +0.1 up.", "Without a U, the gap in r²SCAN of a compound with moments on an open d shell can be several times too narrow."]}}